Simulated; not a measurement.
{"series": "Core levels after a step on bare Cu(111): first L is adsorbed alone; and in this step it breaks at its C–H bond", "what_changes": "the ligand L", "about": "These values are gathered from the members' own records, and the series may have further members that aren't given here. A pair of members is compared in the methods that have both. The methods disagree on it if two put it in opposite orders, each by more than any stated margin, and it's otherwise too close to tell if one is within that margin. Signs are counted likewise. A percentage is null where the mean size is within the margin. Agreement between methods doesn't show that they're right.", "quantities": [{"quantity": "C 1s binding energy from the Fermi level, in eV", "methods_and_checks": ["Plane-wave PAW DFT in VASP 6.6.1, as the difference of total energies with and without a core hole, corrected on a surface for the hole's periodic images. Each functional takes the same structure, which r²SCAN+rVV10 in our DFT code relaxed, mostly from a learned potential's proposal. Each element's binding energies are tied to one measured line, so the functionals' agreement on their size shows little, and it's their changes between members that test them. The runs have a frozen core, and on our test molecules r²SCAN's 2p shifts of Al, Si, P and S were on average 6 to 7% larger than all-electron PySCF's, by up to 0.6 eV, and some metals' were off by as large a share or more. A small shift whose initial- and final-state parts nearly cancel can be off by a larger one. A member with unlike atoms of an element gives the sort that its note names. Unless the quantity names an element, that atom can be of another element from one member to the next, as the one that binds comes first. Outside metals each face has its own zero, its vacuum level, so a change of binding energy between faces includes that of their potentials, and spectra wouldn't show it as it stands. Members can differ in their site and coverage, and their own records have the known errors."], "members": [{"member": "Cp", "note": "1s of C in C5H4, bonded to 2 C, and to 2 Cu of the surface; its sort is unchecked against measurements", "r²SCAN": 283.08, "RPBE": 283.17, "PBEsol": 283.34}, {"member": "Et", "note": "1s of C in C2H4, bonded to 2 H and C, and to Cu of the surface", "r²SCAN": 284.01, "RPBE": 284.0, "PBEsol": 284.04}, {"member": "Me", "note": "1s of C in CH2, bonded to 2 H, and to 3 Cu of the surface", "r²SCAN": 282.56, "RPBE": 282.71, "PBEsol": 282.85}, {"member": "NMe₂", "note": "1s of C in C2H5N, bonded to 2 H and N; its sort is unchecked against measurements", "r²SCAN": 285.01, "RPBE": 284.89, "PBEsol": 284.96}], "agreement": {"margin": 0.1, "all methods": {"on_each_member's_sign": {"agree": 4, "disagree": 0}, "on_each_pair's_order": {"agree": 6, "disagree": 0}}, "RPBE against r²SCAN": {"on_each_member's_sign": {"agree": 4, "disagree": 0}, "on_each_pair's_order": {"agree": 6, "disagree": 0}, "mean_difference": 0.0275, "mean_absolute_difference_as_percent_of_the_mean_size": 0.0, "mean_absolute_difference_in_changes_between_members_as_percent_of_their_mean_size": 11.0}, "PBEsol against r²SCAN": {"on_each_member's_sign": {"agree": 4, "disagree": 0}, "on_each_pair's_order": {"agree": 6, "disagree": 0}, "mean_difference": 0.133, "mean_absolute_difference_as_percent_of_the_mean_size": 0.1, "mean_absolute_difference_in_changes_between_members_as_percent_of_their_mean_size": 15.1}}}, {"quantity": "shift from the substrate's own line, of a surface atom that the species has changed, in eV", "methods_and_checks": ["Plane-wave PAW DFT in VASP 6.6.1, as the difference of total energies with and without a core hole, corrected on a surface for the hole's periodic images. Each functional takes the same structure, which r²SCAN+rVV10 in our DFT code relaxed, mostly from a learned potential's proposal. Each element's binding energies are tied to one measured line, so the functionals' agreement on their size shows little, and it's their changes between members that test them. The runs have a frozen core, and on our test molecules r²SCAN's 2p shifts of Al, Si, P and S were on average 6 to 7% larger than all-electron PySCF's, by up to 0.6 eV, and some metals' were off by as large a share or more. A small shift whose initial- and final-state parts nearly cancel can be off by a larger one. A member with unlike atoms of an element gives the sort that its note names. Unless the quantity names an element, that atom can be of another element from one member to the next, as the one that binds comes first. Outside metals each face has its own zero, its vacuum level, so a change of binding energy between faces includes that of their potentials, and spectra wouldn't show it as it stands. Members can differ in their site and coverage, and their own records have the known errors."], "members": [{"member": "Cp", "note": "2p3/2 of surface Cu bonded to H and 9 Cu, and to C of the species; its sort is unchecked against measurements", "r²SCAN": -0.23, "RPBE": -0.21, "PBEsol": -0.18}, {"member": "Et", "note": "2p3/2 of surface Cu bonded to 9 Cu, and to 2 C of the species", "r²SCAN": 0.19, "RPBE": 0.18, "PBEsol": 0.18}, {"member": "Me", "note": "2p3/2 of surface Cu bonded to 9 Cu, and to C of the species", "r²SCAN": -0.09, "RPBE": -0.08, "PBEsol": -0.07}, {"member": "NMe₂", "note": "2p3/2 of surface Cu bonded to 9 Cu, and to N of the species; its sort is unchecked against measurements", "r²SCAN": -0.26, "RPBE": -0.26, "PBEsol": -0.25}], "agreement": {"margin": 0.1, "all methods": {"on_each_member's_sign": {"agree": 3, "disagree": 0, "too_close_to_tell": 1}, "on_each_pair's_order": {"agree": 5, "disagree": 0, "too_close_to_tell": 1}}, "RPBE against r²SCAN": {"on_each_member's_sign": {"agree": 3, "disagree": 0, "too_close_to_tell": 1}, "on_each_pair's_order": {"agree": 5, "disagree": 0, "too_close_to_tell": 1}, "mean_difference": 0.005, "mean_absolute_difference_as_percent_of_the_mean_size": 5.2, "mean_absolute_difference_in_changes_between_members_as_percent_of_their_mean_size": 6.7}, "PBEsol against r²SCAN": {"on_each_member's_sign": {"agree": 3, "disagree": 0, "too_close_to_tell": 1}, "on_each_pair's_order": {"agree": 5, "disagree": 0, "too_close_to_tell": 1}, "mean_difference": 0.0175, "mean_absolute_difference_as_percent_of_the_mean_size": 11.7, "mean_absolute_difference_in_changes_between_members_as_percent_of_their_mean_size": 12.8}}}]}